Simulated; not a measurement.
{"formula": "ZnAl2O4", "space_group": "Fd-3m", "property": "surface energy and band edges", "of": {"face": "(1 1 1)", "termination": "half a plane of Al, with Zn at 0.58 Å beneath it as cut"}, "method": {"name": "r²SCAN on a slab, with HSE06 for the band edges that are marked so", "program": "dft", "known_error": "In our tests on ten faces, ionisation energies were on average 0.4 eV off in HSE06 and 0.8 in r²SCAN, and up to 1.1 and 1.7 too low (MgO), and seven faces' affinities 0.3 and 0.4 eV off on average, and up to 0.9 and 1.2; the surface energy is untested."}, "notes": ["The band edges are the crystal's own, and leave out the face's states in the gap.", "The cut leaves half of one plane on each side, and a face that ends in a whole plane can have very different values.", "The cut breaks 10.6 Al–O (1.91 Å) and 7.1 Zn–O (1.95 Å) bonds per nm², for the two new faces together.", "The slab is bare and stoichiometric. A learned potential (PET-OMat) chose its cut and starting positions, from which r²SCAN relaxed it, with its middle held. A reconstruction may have been missed.", "The remaining notes are on the crystal's structure and ground state.", "The gap in r²SCAN is typically 20 to 30% too narrow, by our tests."], "structure": {"origin_choice": 2, "cell": {"a": 8.079}, "sites": [["Zn", "8a", 0.125, 0.125, 0.125], ["Al", "16d", 0.5, 0.5, 0.5], ["O", "32e", 0.2641, 0.2641, 0.2641]], "relaxed_in": "r²SCAN", "starting_structure": "a measured one from the Crystallography Open Database", "slab": {"atoms": 140, "thickness_A": 23.3, "surface_cell": {"a": 5.71, "b": 9.89, "gamma": 90.0}}}, "values": {"surface_energy_J_per_m2": 2.67, "ionisation_energy_eV": 4.8, "electron_affinity_eV": 0.03, "ionisation_energy_hse06_eV": 5.42, "electron_affinity_hse06_eV": -0.57, "gap_at_face_eV": 0.59, "filled_surface_states_above_valence_top_eV": 0.87, "empty_surface_states_below_conduction_bottom_eV": 3.31, "tensile_surface_stress_averaged_over_directions_N_per_m": -3.1, "outer_atoms_move_out_from_slab_middle_A": {"Al": -0.33}}, "ground_state": {"method": "r²SCAN", "program": "dft", "energy_above_hull_meV_per_atom": 0, "magnetic_order": "none"}, "run_times": {"this_property": ["The learned potential PET-OMat, screening and relaxations of candidate slabs, 4 runs (at most 128 atoms): from 46 s (1 face) to 5.2 min (7 faces) on 16 vCPUs, summing to 16 min.", "r²SCAN relaxation in a fixed cell, 6 runs (cell with vacuum): from 3.5 min (84 atoms, 4 k-points, 6 steps) to 26 min (112 atoms, 4 k-points, 18 steps) on 16 vCPUs, summing to 55 min.", "r²SCAN single point, 13 runs (cell with vacuum): from 15 s (84 atoms, 4 k-points) to 10 min (112 atoms, 60 k-points) on 16 vCPUs, summing to 50 min.", "r²SCAN single point, 7 runs: from 8 s (14 atoms, 108 k-points) to 2.5 min (14 atoms, 1,610 k-points) on 4 vCPUs, summing to 6.0 min.", "r²SCAN single point with band energies, 3 runs (cell with vacuum): from 5.6 min (140 atoms, 15 k-points, bands at 18 k-points) to 11 min (168 atoms, 6 k-points, bands at 17 k-points) on 16 vCPUs, summing to 22 min.", "r²SCAN single point with band energies (14 atoms, 4×4×4 k-mesh, bands at 1 k-point): 3 s on 4 vCPUs (Intel Xeon).", "HSE06 single point, 3 runs: from 10 s (14 atoms, 4×4×4 k-mesh) to 47 min (84 atoms, 6 k-points, cell with vacuum) on 16 vCPUs, summing to 56 min.", "HSE06 single point (112 atoms, 4 k-points, cell with vacuum): 22 min on 32 vCPUs (AMD EPYC).", "Together these used 65 vCPU-hours.", "These runs were for 5 cuts of its faces together."]}}